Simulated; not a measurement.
{"formula": "CdZnGe2P4", "space_group": "I-4", "property": "point defect", "of": {"defect": "Ge vacancy", "site": ["Ge", "2d", 0, 0.5, 0.75]}, "method": {"name": "HSE06 supercell at one k-point, with the atoms held where r²SCAN left them after a search in PBEsol, and corrected for its size", "program": "VASP 6.6.1, with our DFT code for the band gap and the permittivities, and pydefect 0.10.1 for the correction", "known_error": "This sort of defect wasn't checked systematically, but donors' levels deeper than 0.1 eV were 0.3 eV from measured ones on average, and anion vacancies' 0.5 eV."}, "notes": ["At a charge of −2 or above, the vacancy's holes can bond the anions around it in many ways. So further starting structures brought those anions together, or moved one towards the empty site. The most promising new structures, if any, were also relaxed in r²SCAN, and count where it finds them clearly lower. A still lower one isn't ruled out.", "The remaining notes are on the crystal's structure and ground state.", "The gap in r²SCAN is typically 20 to 30% too narrow, by our tests."], "caution": "Some of these results are doubtful; see the notes after them.", "values": {"host_band_gap_eV": 1.84, "stable_charges": null, "transition_levels": [{"charges": "+2/0", "above_valence_band_eV": 0.31, "below_conduction_band_eV": 1.53}, {"charges": "0/-2", "above_valence_band_eV": null, "below_conduction_band_eV": null}]}, "structure": {"cell": {"a": 5.594, "c": 10.817}, "sites": [["Cd", "2a", 0, 0, 0], ["Zn", "2c", 0, 0.5, 0.25], ["Ge", "2b", 0, 0, 0.5], ["Ge", "2d", 0, 0.5, 0.75], ["P", "8g", 0.2311, 0.2379, 0.6302]], "relaxed_in": "r²SCAN", "starting_structure": "a calculated one from the Open Quantum Materials Database"}, "ground_state": {"method": "r²SCAN", "program": "our DFT code", "energy_above_hull_meV_per_atom": 12, "magnetic_order": "none"}, "notes_on_the_results": {"notes": ["Charges from +2 to −4 were calculated, in a supercell of 48 atoms whose images lie 10.4 Å apart. There, at one mean-value k-point, away from Γ, VASP relaxed 42 defect structures with PBEsol, and then, with r²SCAN, the best at each charge that the defect held. A relaxation stops, often at its first step in the second functional, once it is predicted to gain under 4 meV more in the first or 8 meV in the second, and that gain is counted. One that runs out of steps may have up to 50 meV left. The size correction (after Kumagai and Oba) uses a static permittivity of 12.8 to 12.9 by axis. Of two sites it is on the one that is lowest at a charge of −4, by 0.19 eV in PBEsol. Its other charges were started only there, and on another site its levels may differ.", "VASP then ran HSE06 on seven of the defect's structures and on the perfect cell, with the atoms held. Those are the states that were stable in r²SCAN or might become so, and the hybrid hasn't tested any other charge. The valence-band top is the perfect cell's highest level, moved by r²SCAN's step from its k-point to the true top, and the gap of 1.8 eV is HSE06's by our DFT code.", "The study in r²SCAN has these doubts. At a charge of −3 the search missed a lower structure, that of the next charge, so its energy and levels aren't settled. The hybrid ran only on its structures, so a level beside a charge of −3 isn't settled here either.", "A hybrid can put a charge's structures and spins in another order than r²SCAN does, and tends to favour bonds between anions. So any other one that r²SCAN had relaxed was to be repeated too, if by r²SCAN's differences of energy it would come within 0.2 eV of being stable in HSE06, or within 0.8 eV where it has more such bonds than r²SCAN's choice. That added one run, at a charge of −2, but that changes none of the stable states.", "The level (+2/0) lies 0.31 eV above the valence-band top and 1.53 eV below the conduction-band bottom. It takes more than one electron at once, but there the charge +1 lies 0.07 eV higher, so near that a negative U isn't shown.", "At a charge of −2, one P atom nearby moves 1.8 Å towards the site, and then has 2 P at 2.24 Å and 1 Cd at 2.64 Å. At a charge of 0, one P atom nearby moves 2.4 Å, into the empty site, and then has 3 P at 2.24 Å. At a charge of +2, one P atom nearby moves 2.3 Å, into the empty site, and then has 3 P at 2.24 Å.", "At a charge of 0 and +2 it has in effect become P on Ge's site beside a vacancy of P. No barrier to that change was calculated, so a plain vacancy may persist, with other levels. Only the nearest neighbours are listed, so longer bonds may be left out.", "Separate calculations, on this crystal or similar ones, suggest that, at a charge of −3 or −4, the vacancy may have a lower structure than this search found, in which an atom of another element has left its own site for the empty one. So the values that this is estimated to change most aren't given, and others may be off by some tenths of an eV. The other values and notes are for the structures that were found, which may persist behind a barrier that wasn't calculated."]}, "run_times": {"this_property": ["Our DFT code, r²SCAN single point (8 atoms, 4×4×4 k-mesh): 5 s on 4 vCPUs (Intel Xeon 6975P-C).", "Our DFT code, HSE06 single point with band energies (8 atoms, 5×5×5 k-mesh, bands at 2 k-points): 71 s on 16 vCPUs (AMD EPYC).", "Our DFT code, r²SCAN single point with band energies (8 atoms, 128 k-points, bands at 4 k-points): 6 s on 4 vCPUs (AMD EPYC).", "Our DFT code, r²SCAN DFPT Γ-point phonons, permittivity and Born charges with their ground state (8 atoms, 128 k-points, 9×9×9 k-mesh for the density and further k-points of its own for the field's response): 1.7 min on 16 vCPUs (AMD EPYC).", "pydefect, finite-size charge corrections, 45 runs: 2 to 4 s each on 4 vCPUs, summing to 1.9 min.", "Its runs, timed or not, include those on the perfect crystal, and the semilocal search for the defect's structures."]}}